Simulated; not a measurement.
{"formula": "Cu4TiSe4", "space_group": "I-42m", "property": "band gap", "method": {"name": "HSE06, without phonons or spin–orbit coupling, but for the values that name the coupling", "program": "dft", "known_error": "In our tests on nine compounds of Cu with an early transition metal, HSE06 was usually too wide, by 0.3 eV on average, and in two such oxides of Ag it was within 0.25."}, "notes": ["HSE06's band edges were sought on its k-mesh, at points where the ground state's bands lie at or near their edges, and where its own levels pointed to a narrower gap. So a place that symmetry doesn't fix is usually taken from those bands, and is only rough.", "Coordinates of k are in the reciprocal axes of the conventional cell."], "structure": {"cell": {"a": 5.627, "c": 11.209}, "sites": [["Cu", "4c", 0, 0.5, 0], ["Cu", "4e", 0, 0, 0.2472], ["Ti", "2a", 0, 0, 0], ["Se", "8i", 0.2506, 0.2506, 0.375]], "relaxed_in": "r²SCAN", "starting_structure": "a calculated one, made by putting other elements into a structure from the Materials Project or the Crystallography Open Database and relaxing it with the learned potential PET-OMat"}, "values": {"band_gap_eV": 2.09, "gap_type": "indirect", "valence_top_at": "near k = (0.43, 0.43, 0)", "conduction_bottom_at": "near k = (0.17, 0.17, 1)", "least_direct_gap_eV": 2.46, "least_direct_gap_at": "near k = (0.43, 0.43, 0)", "band_gap_with_spin_orbit_eV": 2.06}, "measured": ["Measured on Cu4TiSe4 (cubic, sulvanite-related 2x2x2 superstructure, F-43c): band gap 1.15 eV (film, spectroscopic ellipsometry).", "Measured on Cu4TiSe4 (cubic, sulvanite-related 2x2x2 superstructure, F-43c): smallest direct gap 1.31 eV (powder, diffuse reflectance)."], "ground_state": {"method": "r²SCAN", "program": "dft", "energy_above_hull_meV_per_atom": 0, "band_gap_eV": 1.42, "magnetic_order": "none"}, "notes_on_the_results": {"notes": ["The gap with spin–orbit coupling is HSE06's, less the 0.03 eV that the coupling takes from the gap in r²SCAN on this structure."]}, "run_times": {"this_property": ["HSE06 single point with band energies (9 atoms, 75 k-points, bands at 10 k-points): 37 s on 16 vCPUs (AMD EPYC).", "r²SCAN+SOC single point with band energies (9 atoms, 75 k-points, with a search for the band edges over many further k-points): 30 s on 16 vCPUs (AMD EPYC).", "Together these used 18 vCPU-minutes.", "Of these, the runs added for a study of the band edges with spin–orbit coupling (methods run: r²SCAN+SOC) used 8.0 vCPU-minutes.", "A calculation may also rest on runs that weren't added for it."]}}